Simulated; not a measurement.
{"formula": "RbGeH3", "space_group": "P2_1/m", "property": "refractive index and optical absorption", "method": {"name": "r²SCAN by independent particles, moved to HSE06's gap, without excitons, local fields, phonons or spin–orbit coupling", "program": "dft", "known_error": "In our tests on 54 crystals with direct gaps over 1.2 eV, it missed the refractive index measured below the gap by 3% on average, while Abbe numbers were about a quarter too high, and absorption near the edge was often only half the measured."}, "notes": ["The onsets share the error of HSE06's gap. In our tests on 150 semiconductors to which it gave 1 to 4 eV, HSE06 missed the measured gap by 0.3 eV on average, and was up to about 1 eV too narrow in ionic ones.", "The remaining notes are on the crystal's structure and ground state.", "The gap in r²SCAN is typically 20 to 30% too narrow, by our tests."], "values": {"refractive_index_at_long_wavelengths": 1.87, "electronic_permittivity": 3.49, "refractive_index_at_589_nm": 1.96, "refractive_index_at_589_nm_by_polarisation": {"at 38° from c": 1.94, "along b": 1.96, "at 18° from a": 1.98}, "birefringence_at_long_wavelengths": 0.029, "birefringence_at_589_nm": 0.04, "abbe_number": 11, "onset_of_direct_absorption_at_1_per_μm_eV": 3.32, "onset_above_band_gap_eV": 0.15, "onset_of_direct_absorption_at_10_per_μm_eV": 3.49, "direct_absorption_at_589_nm_per_μm": 0, "efficiency_of_an_ideal_solar_cell_0.5_μm_thick_by_direct_absorption_percent": 2.0}, "structure": {"cell": {"a": 4.961, "b": 5.593, "c": 7.283, "beta": 110.74}, "sites": [["Rb", "2e", 0.1387, 0.25, 0.2508], ["Ge", "2e", 0.3828, 0.25, 0.8187], ["H", "2e", 0.7129, 0.25, 0.8377], ["H", "4f", 0.3061, 0.0434, 0.6553]], "relaxed_in": "r²SCAN", "starting_structure": "a calculated one, made by putting other elements into a structure from the Materials Project or the Crystallography Open Database and relaxing it with the learned potential PET-OMat"}, "ground_state": {"method": "r²SCAN", "program": "dft", "energy_above_hull_meV_per_atom": 0, "magnetic_order": "none"}, "notes_on_the_results": {"notes": ["Every transition is moved up by 0.37 eV, which makes the least direct gap 3.30 eV, as in HSE06. The band gap in HSE06 is 3.17 eV, and without phonons nothing is absorbed between the two.", "The transition across r²SCAN's least direct gap, at Γ, is allowed: its Kane energy 2|p|²/m is 2.68 eV, as a mean over polarisations.", "Some polarisation reaches 1 per μm at 3.30 eV, and at 3.43 eV all of them do, a spread of 0.13 eV. The first polarisation lies at 22° from a and the last along b, 90° apart.", "Up to 10 eV, the mean ε₂, smoothed by 0.1 eV, has peaks of 4.5 at 4.6 eV and 4.6 at 7.0 eV.", "Sunlight (AM1.5G) offers 1.1 mA/cm² above the band gap of 3.17 eV, of which a film 500 nm thick on a mirror, with no reflection at its front, absorbs 0.8 by direct transitions. With only the radiative loss of a perfect absorber with that gap, a film's efficiency would be 2.0%."]}, "run_times": {"this_property": ["HSE06 single point with band energies (10 atoms, 48 k-points, bands at 3 k-points): 7 s on 16 vCPUs (AMD EPYC).", "r²SCAN single point with independent-particle optics (10 atoms, 90 k-points, 45-point k-mesh for the optics, 64 bands, k·p interpolation between the k-points): 22 s on 4 vCPUs (AMD EPYC).", "r²SCAN single point with independent-particle optics (10 atoms, 90 k-points, 1 k-point for the optics, 19 empty bands): 8 s on 4 vCPUs (AMD EPYC).", "Together these used 3.9 vCPU-minutes."]}}